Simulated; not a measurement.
{"material": "amorphous SiO₂/largely crystalline HfO₂ with an oxide layer of 75% Gd and 25% Li", "family": "dipole layers between amorphous silica and largely crystalline hafnia", "design": {"dopant": "Gd", "codopant": "Li", "share": 25}, "added_cations_1e14_per_cm2": {"Gd": 5.44, "Li": 1.81}, "method": "Learned potentials made this structure. NEP89 quenched the two films, and PET-MAD relaxed them, and then, with every mass set to 25 u, melted the middle of the stack at 5000 K, held it at 3200 K for 4.5 ps, cooled it to 1400 K in 9 ps and then to 100 K, and relaxed it. r²SCAN in VASP at 420 eV (PAW, Γ point, dipole correction) then relaxed it for up to 12 steps, towards 0.12 eV/Å. Atoms tagged 0 stayed where the potentials put them, and those tagged 2 moved as one body. A threshold shift is the vacuum step of a blank, which is the same stack with a layer of HfO₂, less this stack's. The learned potential is poor for open 4f shells, so it melted Y in place of Gd, and only the DFT relaxation tells the two apart. There Gd is trivalent, with its 4f electrons held in the core, so their levels are left out of the gap. Our DFT code has no PAW file of Eu, Gd or Yb with 4f in the core, so VASP calculated these cells. The undoped ones are our DFT code's.", "check_against_measurements": "This method missed its check: for six elements, differences between mean shifts were 0.32 V off, where 0.25 was allowed and predicting no change gives 0.44. That supports a large change's direction, and not its size. The other quantities are unchecked. Measured with Gd alone, in other stacks: about −0.35 V from a cap of unknown dose, though +0.11 V without the gate's silicon overlayer (Caraveo-Frescas et al., Applied Physics Letters, 2012). No measured shift was compared for Li.", "limits": "There is no silicon channel, gate metal or fixed charge, and the layer was put at the interface by hand. The potentials have no explicit long-range electrostatics. PET-MAD's energies favour large dipoles more than r²SCAN's do, so it probably exaggerates differences between layers. The slab's free faces can set its gap. The melt's height is fixed by an assumed volume for each oxide, which the added thickness mostly repeats.", "note": "This is one small glass. Its step scatters from glass to glass by 0.6 to 1.2 V, depending on the layer, so only the mean of many is a prediction. A state's shares are of its weight inside VASP's PAW spheres, and another division would give other shares.", "zero_of_the_shifts": "The blank only adds HfO₂ to HfO₂, which should shift nothing, yet its vacuum step lies 0.26 ± 0.05 V from that of the stack with no layer, for an unknown cause. So the zero of these shifts is unsure by about that much, and those from the blank were mostly more negative than the measured ones.", "threshold_shift_of_all_cells_V": {"mean": -0.629, "standard_error": 0.085, "cells": 126, "mean_from_the_stack_with_no_layer": -0.366}, "r2SCAN": {"vacuum_step_hafnia_less_silica_eV": -0.336, "slab_gap_eV": 4.232, "highest_filled_state_shares": {"O": 0.93, "Si": 0.0, "Hf": 0.06, "Gd": 0.0, "Li": 0.0}, "lowest_empty_state_shares": {"O": 0.17, "Si": 0.01, "Hf": 0.71, "Gd": 0.12, "Li": 0.0}, "threshold_shift_V": -1.003, "largest_force_left_eV_per_angstrom": 0.282, "dopants": {"Gd": {"effective_coordination_number": 5.2, "oxygen_bond_angstrom": 2.279, "share_of_its_oxygens_on_Si": 0.42, "share_of_its_oxygens_on_Hf": 0.77}, "Li": {"effective_coordination_number": 3.81, "oxygen_bond_angstrom": 1.978, "share_of_its_oxygens_on_Si": 1.0, "share_of_its_oxygens_on_Hf": 0.33}}, "Si_O_Si_bridges": 41, "oxygens_on_one_Si": 14, "O_O_bonds": 0}, "structure_from_the_learned_potentials": {"cell_angstrom": [10.5, 10.5, 29.0], "elements": "O Si O O O O Si O O O Si O O O Si O O Si O Si O Si O O O Si O Si Si O Si Si O O O O Si O O O O O Si O O O O O Si Si Si Si O O O O O O O O Si O O Si Si Si O O Si O Si O Hf O O O Hf Hf Hf O O O Hf Hf O O O Hf Hf O O Hf O O O O Hf O O Hf Hf Hf O O O O O O Hf O Hf O O O O O Hf O Hf Hf O Hf O Hf O O O O O O Hf O Hf O O O O O Hf Hf O O O O Gd Gd Gd O Gd O O Li O Li O O O Gd O O O Gd", "tags": "101011110110010110111010100010111101110000100001001010100100000101101100222222211122122112121111122112221122211121212121212121212211221212111211111111111111111111", "positions_angstrom": [[9.07, 5.035, 15.192], [9.276, 6.598, 8.937], [3.204, 0.422, 11.479], [2.996, 5.014, 5.22], [7.026, 4.528, 12.114], [9.331, 7.101, 13.053], [8.466, 3.762, 12.099], [0.91, 6.898, 11.506], [1.563, 6.036, 6.951], [8.909, 6.523, 10.522], [1.616, 0.608, 11.975], [9.256, 2.443, 7.505], [2.486, 1.594, 8.945], [10.099, 2.552, 15.758], [8.118, 1.306, 7.394], [8.002, 0.19, 11.072], [4.4, 5.074, 12.467], [5.619, 5.34, 8.491], [3.152, 8.345, 11.318], [3.903, 9.643, 10.665], [2.408, 9.398, 16.144], [3.418, 9.474, 7.474], [1.154, 1.929, 11.138], [8.483, 7.932, 8.419], [7.096, 9.336, 13.067], [4.455, 5.193, 5.923], [5.246, 6.572, 5.561], [1.819, 4.564, 6.288], [8.913, 3.429, 15.114], [4.248, 5.209, 7.581], [6.661, 10.465, 12.0], [0.954, 2.076, 9.516], [0.937, 9.64, 11.776], [10.034, 1.15, 9.48], [0.328, 7.123, 8.884], [6.158, 6.987, 12.362], [1.716, 8.183, 12.138], [5.468, 9.812, 11.036], [0.644, 3.569, 8.792], [4.739, 2.2, 7.637], [10.146, 8.079, 6.51], [4.772, 8.794, 6.899], [9.949, 6.292, 11.803], [6.522, 4.073, 7.972], [7.016, 1.912, 6.36], [3.622, 9.763, 9.077], [6.17, 6.789, 8.019], [8.466, 2.77, 10.821], [5.922, 2.996, 6.881], [5.887, 7.631, 6.646], [8.472, 1.347, 10.048], [8.675, 8.676, 6.993], [1.746, 0.986, 13.534], [8.685, 10.321, 7.042], [8.577, 3.0, 13.528], [0.257, 4.085, 6.185], [2.465, 3.141, 6.809], [9.804, 4.693, 12.01], [2.119, 8.528, 7.328], [7.323, 1.287, 8.808], [10.026, 3.853, 7.638], [3.101, 0.407, 6.741], [5.366, 3.873, 5.621], [5.781, 5.556, 11.729], [0.922, 7.451, 7.39], [7.13, 2.271, 17.253], [0.562, 6.689, 16.378], [9.201, 5.213, 8.039], [4.157, 5.039, 14.094], [5.522, 5.408, 10.108], [3.167, 1.871, 7.489], [7.318, 8.254, 6.156], [9.742, 2.324, 22.25], [8.387, 9.328, 23.71], [3.136, 5.824, 23.72], [8.387, 5.824, 23.712], [9.755, 5.823, 22.243], [7.086, 4.071, 23.349], [9.755, 9.325, 22.242], [3.693, 0.314, 18.312], [5.796, 9.003, 16.224], [9.525, 5.972, 20.076], [1.84, 7.574, 23.35], [7.092, 7.574, 23.342], [4.492, 9.644, 14.169], [8.328, 0.588, 21.76], [5.937, 2.326, 23.778], [0.125, 2.515, 18.006], [8.204, 7.63, 19.687], [3.079, 4.066, 21.769], [8.932, 7.424, 17.836], [1.832, 0.576, 23.357], [4.228, 5.812, 20.072], [4.598, 9.305, 20.167], [1.323, 4.263, 17.746], [7.297, 9.574, 18.989], [5.458, 0.652, 19.454], [0.685, 2.324, 23.78], [5.608, 4.072, 21.965], [2.201, 0.595, 19.651], [2.701, 4.306, 19.537], [4.503, 5.824, 22.248], [0.359, 4.072, 21.967], [5.947, 5.829, 23.77], [0.206, 0.604, 18.848], [6.001, 1.094, 17.384], [3.091, 7.576, 21.766], [5.606, 0.578, 21.966], [4.49, 2.326, 22.257], [1.6, 1.657, 16.925], [4.186, 10.217, 16.423], [1.637, 2.588, 19.631], [5.948, 9.323, 23.772], [7.062, 1.87, 19.822], [5.618, 7.576, 21.954], [2.663, 5.04, 14.764], [7.085, 0.577, 23.349], [9.712, 9.175, 15.55], [4.502, 9.326, 22.25], [0.049, 5.876, 18.198], [3.128, 2.327, 23.738], [3.15, 7.737, 19.604], [8.329, 4.065, 21.761], [7.995, 3.979, 19.65], [0.695, 5.828, 23.774], [1.835, 9.154, 19.718], [3.136, 9.327, 23.722], [4.284, 2.086, 20.161], [0.359, 0.578, 21.966], [3.078, 0.588, 21.771], [5.882, 8.15, 14.233], [7.559, 7.534, 15.292], [1.834, 4.071, 23.356], [8.379, 2.326, 23.729], [9.499, 2.508, 20.101], [0.369, 7.575, 21.957], [6.727, 3.671, 18.019], [8.342, 7.576, 21.756], [8.774, 0.558, 19.648], [9.464, 7.082, 15.081], [9.469, 9.212, 20.222], [0.695, 9.322, 23.773], [3.924, 4.102, 17.973], [1.801, 7.971, 13.715], [7.869, 9.267, 16.791], [2.564, 7.238, 15.645], [5.366, 5.672, 18.124], [9.325, 4.23, 18.145], [0.81, 0.232, 15.466], [3.865, 1.423, 15.561], [7.008, 5.913, 19.525], [7.795, 7.861, 12.01], [4.767, 3.613, 14.561], [6.512, 2.877, 14.0], [8.541, 1.456, 17.684], [7.465, 2.795, 15.723], [4.719, 6.473, 14.75], [4.133, 1.191, 13.497], [1.702, 6.139, 19.408], [3.829, 7.3, 17.735], [6.14, 1.324, 12.697], [2.899, 3.298, 16.234]]}, "structure_after_r2SCAN": {"cell_angstrom": [10.5, 10.5, 29.0], "elements": "O Si O O O O Si O O O Si O O O Si O O Si O Si O Si O O O Si O Si Si O Si Si O O O O Si O O O O O Si O O O O O Si Si Si Si O O O O O O O O Si O O Si Si Si O O Si O Si O Hf O O O Hf Hf Hf O O O Hf Hf O O O Hf Hf O O Hf O O O O Hf O O Hf Hf Hf O O O O O O Hf O Hf O O O O O Hf O Hf Hf O Hf O Hf O O O O O O Hf O Hf O O O O O Hf Hf O O O O Gd Gd Gd O Gd O O Li O Li O O O Gd O O O Gd", "tags": "101011110110010110111010100010111101110000100001001010100100000101101100222222211122122112121111122112221122211121212121212121212211221212111211111111111111111111", "positions_angstrom": [[9.028, 4.704, 15.164], [9.276, 6.598, 8.937], [3.216, 0.438, 11.41], [2.996, 5.014, 5.22], [7.155, 4.408, 12.07], [9.407, 6.867, 13.104], [8.621, 3.675, 11.971], [0.962, 6.901, 11.475], [1.563, 6.036, 6.951], [8.945, 6.534, 10.532], [1.623, 0.612, 11.907], [9.256, 2.443, 7.505], [2.486, 1.594, 8.945], [10.266, 2.294, 15.599], [8.118, 1.306, 7.394], [8.075, 0.089, 11.015], [4.47, 4.809, 12.284], [5.619, 5.34, 8.491], [3.193, 8.342, 11.317], [3.936, 9.641, 10.654], [2.475, 9.0, 16.063], [3.418, 9.474, 7.474], [1.14, 1.948, 11.106], [8.483, 7.932, 8.419], [7.118, 9.196, 13.006], [4.455, 5.193, 5.923], [5.246, 6.572, 5.561], [1.819, 4.564, 6.288], [9.019, 3.112, 14.954], [4.248, 5.209, 7.581], [6.731, 10.355, 11.953], [0.952, 2.062, 9.49], [0.957, 9.647, 11.636], [10.08, 1.076, 9.408], [0.328, 7.123, 8.884], [6.179, 6.832, 12.265], [1.726, 8.219, 12.083], [5.508, 9.767, 10.981], [0.644, 3.569, 8.792], [4.739, 2.2, 7.637], [10.146, 8.079, 6.51], [4.772, 8.794, 6.899], [10.028, 6.226, 11.773], [6.522, 4.073, 7.972], [7.016, 1.912, 6.36], [3.622, 9.763, 9.077], [6.17, 6.789, 8.019], [8.553, 2.72, 10.683], [5.922, 2.996, 6.881], [5.887, 7.631, 6.646], [8.521, 1.259, 10.006], [8.675, 8.676, 6.993], [1.71, 0.955, 13.463], [8.685, 10.321, 7.042], [8.816, 2.821, 13.328], [0.257, 4.085, 6.185], [2.465, 3.141, 6.809], [9.948, 4.608, 11.827], [2.119, 8.528, 7.328], [7.323, 1.287, 8.808], [10.026, 3.853, 7.638], [3.101, 0.407, 6.741], [5.366, 3.873, 5.621], [5.867, 5.381, 11.67], [0.922, 7.451, 7.39], [7.05, 1.777, 16.83], [0.528, 6.26, 16.259], [9.201, 5.213, 8.039], [4.188, 4.737, 13.906], [5.587, 5.324, 10.074], [3.167, 1.871, 7.489], [7.318, 8.254, 6.156], [9.503, 1.757, 21.926], [8.148, 8.761, 23.387], [2.897, 5.257, 23.396], [8.148, 5.256, 23.388], [9.516, 5.256, 21.919], [6.846, 3.504, 23.026], [9.516, 8.758, 21.918], [3.742, -0.126, 18.002], [5.526, 8.465, 16.024], [9.363, 5.564, 19.771], [1.601, 7.006, 23.026], [6.853, 7.007, 23.018], [4.586, 9.638, 13.979], [8.089, 0.021, 21.436], [5.698, 1.759, 23.454], [-0.153, 1.994, 17.926], [7.992, 7.017, 19.357], [2.84, 3.499, 21.445], [8.678, 6.844, 17.459], [1.593, 0.009, 23.034], [4.019, 5.2, 19.767], [4.392, 8.703, 19.871], [1.026, 3.709, 17.638], [7.028, 9.11, 18.703], [5.243, 0.061, 19.302], [0.445, 1.757, 23.456], [5.368, 3.504, 21.642], [1.947, 0.091, 18.99], [2.48, 3.74, 19.295], [4.263, 5.257, 21.924], [0.12, 3.504, 21.643], [5.708, 5.262, 23.446], [-0.109, 0.028, 18.617], [6.042, 0.508, 16.731], [2.852, 7.009, 21.442], [5.367, 0.011, 21.642], [4.251, 1.758, 21.933], [1.446, 0.988, 17.014], [4.196, 9.983, 16.076], [1.389, 2.014, 19.448], [5.709, 8.756, 23.448], [6.839, 1.324, 19.48], [5.378, 7.009, 21.63], [2.644, 4.643, 14.438], [6.846, 0.01, 23.025], [9.657, 8.774, 15.496], [4.263, 8.759, 21.926], [-0.16, 5.353, 17.974], [2.889, 1.76, 23.414], [2.936, 7.169, 19.305], [8.09, 3.498, 21.437], [7.665, 3.326, 19.366], [0.456, 5.26, 23.45], [1.708, 8.635, 19.142], [2.897, 8.76, 23.398], [4.119, 1.594, 19.872], [0.119, 0.011, 21.643], [2.838, 0.021, 21.447], [5.777, 7.933, 14.026], [7.428, 7.292, 14.987], [1.595, 3.504, 23.032], [8.14, 1.759, 23.405], [9.24, 1.94, 19.808], [0.13, 7.008, 21.633], [6.491, 3.069, 17.639], [8.103, 7.009, 21.432], [8.527, -0.03, 19.384], [9.317, 6.757, 15.146], [9.193, 8.612, 19.894], [0.455, 8.754, 23.449], [3.575, 3.537, 17.647], [1.753, 8.11, 13.674], [7.609, 9.035, 16.516], [2.53, 6.866, 15.514], [5.144, 5.023, 17.782], [9.06, 3.698, 17.963], [0.867, -0.358, 15.231], [3.557, 1.226, 15.395], [6.811, 5.274, 19.246], [7.882, 7.706, 12.097], [4.949, 3.377, 14.326], [6.685, 2.77, 13.692], [8.41, 0.971, 17.385], [7.584, 2.381, 15.402], [4.63, 6.214, 14.518], [4.204, 1.282, 13.378], [1.501, 5.597, 19.162], [3.63, 6.663, 17.482], [6.265, 1.25, 12.6], [2.298, 2.92, 15.934]]}, "run_times": ["melt and quench of 2 cells with the learned potential PET-MAD, 64 runs (162 atoms): 2,185 to 7,418 s each on 4 vCPUs (AMD EPYC, Intel Xeon).", "r²SCAN relaxation in VASP, 126 runs (162 atoms): 1,263 to 5,955 s each on 16 vCPUs (AMD EPYC, Intel Xeon).", "HSE06 single point in VASP, 4 runs (162 atoms): 1,555 to 2,656 s each on 16 vCPUs (AMD EPYC)."]}